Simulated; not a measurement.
{"formula": "Y4PtTe3", "space_group": "Cmmm", "property": "optical response and colour of a metal", "method": {"name": "r²SCAN+rVV10", "program": "dft", "known_error": "In our tests on 21 metals, its reflectance near 633 nm missed the measured one by 4 percentage points in the median, but by 19 to 28 in copper, TiN and AuAl₂, and in an earlier test by 38 in VN."}, "notes": ["The spectrum is that of independent particles, without local fields or spin–orbit coupling. The free electrons' damping isn't calculated, but taken as 0.1 eV. The transitions between bands are smeared by 0.1 eV, and their lifetimes, which would smooth peaks and dips, are left out.", "A reflectance is a flat surface's at normal incidence, and the colour is that of its mirror reflection in daylight. They and ε are means over polarisations. The film is free-standing and has that mean ε, and the sunlight is AM1.5G. The sphere is far smaller than the wavelength, and a value for a range is a mean over photon energy. The dip is the lowest clear local minimum from 390 to 750 nm, and its place is only rough.", "The lowest plasmon is taken as the first energy at which ε₁ rises through zero with an ε₂ under 2, or under 5 if that zero is sharp. The strongest peak of energy loss can lie far higher. Over 8 eV ε₁ often grazes zero, so the plasmon can be many eV wide, and another zero could have counted. Its energy hasn't been tested against measurement."], "values": {"unscreened_plasma_energy_of_free_electrons_eV": 2.41, "least_unscreened_plasma_energy_over_polarisations_eV": 2.0, "polarisation_of_plasmon_and_onset": "along a", "lowest_plasmon_eV": 14.92, "interband_onset_eV": null, "reflectance_percent": {"450 nm": 30, "550 nm": 28, "633 nm": 26, "650 nm": 25}, "permittivity_at_633_nm": {"ε1": 6.2, "ε2": 5.2}, "dip_in_reflectance": {"wavelength_nm": 670, "reflectance_percent": 25}, "interband_ε2": {"0.5 eV": 40, "0.75 eV": 22, "1 eV": 11, "1.25 eV": 6.2, "1.5 eV": 4.9, "2 eV": 5.4, "3 eV": 8.3, "5 eV": 11}, "colour_CIELAB": {"L*": 59, "a*": 2, "b*": -4, "C*": 4}, "sunlight_absorbed_by_an_opaque_piece_percent": 62, "daylight_through_a_10_nm_film_percent": 55, "width_of_hyperbolic_range_eV": 0.0, "absorption_of_a_small_sphere_in_water_um2_per_um3": {"400 to 700 nm": 11, "700 to 1350 nm": 14}, "mean_interband_ε2_from_800_to_2500_nm": 15}, "structure": {"cell": {"a": 8.827, "b": 12.256, "c": 4.183}, "sites": [["Y", "4g", 0.2867, 0, 0], ["Y", "4j", 0, 0.2657, 0.5], ["Pt", "2c", 0.5, 0, 0.5], ["Te", "2d", 0, 0, 0.5], ["Te", "4e", 0.25, 0.25, 0]], "relaxed_in": "r²SCAN+rVV10", "starting_structure": "a calculated one from the Alexandria database"}, "ground_state": {"method": "r²SCAN+rVV10", "program": "dft", "energy_above_hull_meV_per_atom": 46, "magnetic_order": "none"}, "notes_on_the_results": {"notes": ["The free electrons' plasma energy is 2.41 eV (2.8 along a, 2.0 along b and 2.4 along c). The plasmon is given for light polarised along a, where the crystal conducts best. That polarisation's ε₁ first rises through zero at 1.37 eV, but with an ε₂ of 3.7 that is too damped to count as a plasmon. With such a loss a zero counts only if its width is under a fifth of its energy, and this one's width is 0.37 eV. The lowest zero that is sharp, or has little loss, is the plasmon at 14.92 eV.", "Up to 8 eV, the mean ε₂ of the transitions between bands has a local peak of 11 at 5.0 eV. For light polarised along a, the ε₂ of the transitions between bands is already over 1 at 0.3 eV, the lowest energy that is looked at, so no onset is given. A clear window, in which it stays under 1 just above the plasmon, is looked for only where the plasmon lies under 5 eV.", "At 633 nm, depending on the polarisation, it reflects 27% along a, 30% along b and 21% along c, a contrast of 9 points.", "Between 0.5 and 5 eV, a small sphere of it in water absorbs with its most prominent peak at 1.25 eV, where its cross-section for each volume is 17 μm² per μm³ and ε is −2.6 + 4.3i for the polarisation that absorbs most. By 5 eV that cross-section has risen further, to 39. The sphere's plasmon needs ε₁ near −3.5 and a small ε₂.", "From 5.12 eV to 5.73 eV, ε₁ is negative for one polarisation and positive for another, and that is the widest of several such stretches. But to count as hyperbolic it has to be larger in size than ε₂ in both, and no such range is 0.05 eV wide. Within that stretch it comes nearest at 5.50 eV, where ε is 0.96 + 10i along a, −0.95 + 9.7i along b and −0.42 + 8.5i along c."]}, "run_times": {"this_property": ["r²SCAN+rVV10 single point with independent-particle optics (8 atoms, 288 k-points, 144-point k-mesh for the optics, 143 bands, k·p interpolation between the k-points): 3.3 min on 4 vCPUs (Intel Xeon)."]}}